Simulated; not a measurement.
{"formula": "Nb6W2Mo", "space_group": "C2/m", "property": "orbital make-up of the electronic states", "method": {"name": "r²SCAN, with Löwdin's projections of the states", "program": "our DFT code", "known_error": "In our tests on 61 crystals, our DFT code and VASP agreed within 0.05 eV on a centre and 1 point on a share nine times in ten, but another choice of orbitals often changes a share by 10 to 60% of itself, and typically moves a centre by 0.1 eV, or by 0.3 for an early metal's d and 0.7 for a metal's p."}, "notes": ["Our DFT code projects the states on free atoms' orbitals, made orthogonal by Löwdin's method, and our own script averages over energy, so counts and shares are approximate.", "A shell's centre is the mean energy of the middle 80% of its filled states, over all its element's atoms, and its marks are the means around their 10% and 90% points. Its count includes its share of the bonds, so a formally empty shell has one too.", "Energies are from the Fermi level, and states are counted down to −17 eV. A shell may have gaps between its marks, so its centre is a mean and needn't be a level. Weight in a distant band can pull a mark far out, and the centre too.", "Densities of states are of both spins, and are converged to about 5%, except beside narrow peaks and in dips. Those at the Fermi level are averaged over about 0.1 eV, so beside a steep edge they take in its tail.", "The rest of the states lies in shells that aren't named, such as most elements' outer s, or in no orbital, as between the atoms. Most metals' empty p shells aren't projected on, so their neighbours' counts and shares take in part of that weight.", "These states are calculated without spin–orbit coupling, which would split W 5d."], "structure": {"cell": {"a": 10.254, "b": 3.233, "c": 9.774, "beta": 107.79}, "sites": [["Nb", "4i", 0.002, 0, 0.3302], ["Nb", "4i", 0.3301, 0, 0.4405], ["Nb", "4i", 0.3334, 0, 0.1096], ["W", "4i", 0.3368, 0, 0.7829], ["Mo", "2a", 0, 0, 0]], "relaxed_in": "r²SCAN", "starting_structure": "a calculated one from the Alexandria database"}, "values": {"filled_shells": {"Nb 4d": {"electrons_per_atom": 4.2, "centre_eV": -1.84, "lower_mark_eV": -3.7, "upper_mark_eV": -0.4}, "W 5d": {"electrons_per_atom": 4.9, "centre_eV": -2.05, "lower_mark_eV": -3.7, "upper_mark_eV": -0.5}, "Mo 4d": {"electrons_per_atom": 5.2, "centre_eV": -2.13, "lower_mark_eV": -3.9, "upper_mark_eV": -0.6}}, "states_at_the_fermi_level_per_eV_per_atom": 0.95, "mean_states_per_eV_per_atom_in_ranges_from_the_fermi_level": {"−1.5 to 0 eV": 1.28, "−0.3 to 0 eV": 1.15, "0 to 0.3 eV": 0.71, "0 to 1.5 eV": 0.51}, "shares_at_the_fermi_level_percent": {"Nb 4d": 65, "W 5d": 14, "Mo 4d": 7, "the rest": 15}, "states_at_the_fermi_level_per_eV_per_atom_of_its_element": {"Nb 4d": 0.92, "W 5d": 0.59, "Mo 4d": 0.56}}, "ground_state": {"method": "r²SCAN", "program": "our DFT code", "energy_above_hull_meV_per_atom": 27, "magnetic_order": "none"}, "notes_on_the_results": {"notes": ["Within 1.5 eV of the Fermi level the density of states, per eV and atom and averaged over about 0.1 eV, is highest (1.63) at −0.65 eV. It stays above half of that from −2.28 to +0.08 eV, which reaches beyond those 1.5 eV. Within 1.5 eV of the Fermi level it is lowest (0.42) at +0.90 eV."]}, "run_times": {"this_property": ["Our DFT code, r²SCAN single point with density of states (9 atoms, 12×12×12 k-mesh, 22×22×22 k-mesh for the density of states): 3.6 min on 16 vCPUs (AMD EPYC)."]}}